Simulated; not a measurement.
{"formula": "Ni4Rh3Ir2", "space_group": "C2/m", "property": "plasma frequency and Fermi velocity", "method": {"name": "r²SCAN", "program": "The DFT code and BoltzTraP2 26.3.1", "known_error": "In our tests on 28 metals, its plasma frequencies missed the measured ones by 13% in the median and were mostly too high, most of all in the magnets Fe and FeSn, at 1.7 and 2.6 times the measured."}, "notes": ["BoltzTraP2 interpolated the bands from 11162 irreducible k-points. The sums over the Fermi surface are at 300 K, without spin–orbit coupling. The plasma frequency is Drude's, unscreened. All electrons are taken to have one mean free path λ, which isn't calculated. Correlations that make electrons heavier are left out.", "These are the figures of the magnetic order that is given, and can change much with that order.", "The remaining notes are on the crystal's structure and ground state.", "The magnetic orders were compared without spin–orbit coupling, which is strong on Rh, and can change which is lowest.", "r²SCAN can give a metal moments that are too large, or that the real one lacks, and can choose the wrong order."], "structure": {"cell": {"a": 13.675, "b": 2.644, "c": 6.337, "beta": 90.08}, "sites": [["Ni", "4i", 0.2227, 0, 0.3386], ["Ni", "4i", 0.4439, 0, 0.6651], ["Rh", "2a", 0, 0, 0], ["Rh", "4i", 0.1113, 0, 0.6585], ["Ir", "4i", 0.3328, 0, 0.9932]], "relaxed_in": "r²SCAN", "starting_structure": "a calculated one from the Alexandria database"}, "values": {"plasma_frequency_eV": 5.14, "rms_fermi_velocity_1e5_m_per_s": 3.34, "resistivity_times_mean_free_path_1e-16_ohm_m2": 7.19, "lowest_plasma_frequency_eV": 4.36, "highest_plasma_frequency_eV": 6.25, "resistivity_times_mean_free_path_along_best_axis_1e-16_ohm_m2": 5.03, "resistivity_times_mean_free_path_along_worst_axis_1e-16_ohm_m2": 9.44, "spin_polarisation_of_current_percent": -4}, "ground_state": {"method": "r²SCAN", "program": "dft", "energy_above_hull_meV_per_atom": 55, "magnetic_order": "ferromagnetic"}, "notes_on_the_results": {"notes": ["The plasma frequency is 6.25 eV along b, 4.61 at 23° from the normal to the ab plane and 4.36 at 2° from [10−1], with a root mean square of 5.14.", "The resistivity times λ is 5.03 × 10⁻¹⁶ Ω m² along b, 8.87 at 14° from the normal to the ab plane and 9.44 at 14° from a, with a harmonic mean of 7.19.", "The mean plasma frequency is 3.56 eV for the majority spin and 3.71 eV for the minority spin, which add in squares. In these sums the two spins have 0.49 and 0.66 states per eV and atom, with root-mean-square velocities of 3.55 and 3.18 × 10⁵ m/s. With one relaxation time, the current's spin polarisation is 4%, in favour of the minority spin."]}, "run_times": {"this_property": ["r²SCAN single point with band energies, 47 runs (9 atoms, 800 k-points, spin-polarised): from 17 s (bands at 414 k-points) to 86 s (bands at 320 k-points) on 16 vCPUs, summing to 28 min.", "BoltzTraP2, band interpolation and Boltzmann transport, 3 runs (9 atoms): from 15 s (29 bands, 180 irreducible k-points) to 30 s (28 bands, 1,278 irreducible k-points) on 4 vCPUs (AMD EPYC), summing to 63 s.", "BoltzTraP2, band interpolation and Boltzmann transport, 2 runs (9 atoms): 50 s (28 bands, 3,746 irreducible k-points) and 7.8 min (29 bands, 11,162 irreducible k-points) on 32 vCPUs (AMD EPYC).", "Together these used 12 vCPU-hours."]}}